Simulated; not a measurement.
{"step": "Mo((CH3)3CN)2(NH)* → Mo((CH3)3CN)2* + NH*", "face": "β-Mo₂N(001)", "about": "Part of a network of reactions for the thermal atomic layer deposition of Mo2N on itself. The slab was cut from the crystal at rev-vdW-DF2's lattice (a = 4.244, c = 7.987 Å), and is 10.3 Å thick, with its lowest 67% of atoms held and Mo and N outermost. In rev-vdW-DF2 it had the lowest surface energy of 12 endings with the film's own formula, of 8 low-index faces that aren't polar, each in its smallest cell. In rev-vdW-DF2's tests of this slab with Cl, CO and an adatom, a finer k-mesh than the energies' moved an energy of adsorption by up to 0.03 eV (1.3%), a wider cell (where the site was the same) by 0.01 eV (0.4%), and more held layers by 0.01 eV (0.6%), where the percentages are of those energies' mean size. In rev-vdW-DF2 3.5% of the bulk crystal's phonon modes are imaginary, down to 125i cm⁻¹, so it may distort, though this slab didn't. By that functional's static energies this ending would take up more N wherever the film is stable, so a lone fragment here binds to a face that would probably be partly covered. Vibrations are taken on a rigid slab, so by the reduced mass the stretch of a bond to one of its N, other than H's, can be a quarter or more too low. The film is taken to be this form of the crystal, though it may grow in another, or be amorphous.", "method": "Plane-wave PAW DFT in our DFT code. rev-vdW-DF2 made the structures and vibrations, from starts that learned potentials proposed, and r²SCAN+rVV10, optB88-vdW and RPBE are single points on those structures. optB88-vdW is close kin to rev-vdW-DF2, so their agreement shows little, and RPBE has no dispersion, so it binds large fragments too weakly. A star marks what is adsorbed. Each fragment is alone in its cell on a clean face, where a film that grows is crowded and rough. Energies are electronic, with no zero-point energy unless they say so. The slab is Mo108N54, with its lowest 108 atoms held, in a cell of 1.62 nm² by 30 Å, with a dipole correction. Its k-mesh is 2×2 shifted for structures and 2×2 shifted for energies, which are extrapolated from a Gaussian smearing of 0.2 eV. Each energy had a search for lower electronic states. rev-vdW-DF2's also tested for a magnet, and the other methods have spin only where it found one. Wavenumbers are with the slab held still, so by the reduced mass the stretch of a bond to one of its atoms is too low, by up to about half where that atom is much the lighter. Reactants and products are each at their lowest found, and apart, from runs that aren't among those timed here. Atoms count as bonded within 1.22 times the sum of their covalent radii plus 0.1 Å, and hollows of different stacking aren't told apart.", "search": "The learned potential PET-MAD began 18 scans and 40 guesses with the bonds half made, and refined the lowest, which it also tried at 24 other places. Another learned potential climbed from 32 copies of the lowest tops. DFT tried 4 of the lowest paths, and a lower one may exist. Moves between sites and conformers are taken to be faster than the step. One calculator jumped between all these structures, which is the likely cause of any warning on its trajectory's energy.", "known_errors": ["Against 15 barriers of small molecules on Ru, Rh, Ir and NiAl, derived from measurements (three are those of functionals that match molecular beams, one of them RPBE), the mean absolute error was 0.41 eV (46% of the mean size) in rev-vdW-DF2, 0.50 (55%) in r²SCAN+rVV10, 0.35 (39%) in optB88-vdW and 0.16 (18%) in RPBE. On average rev-vdW-DF2 put the 7 from the gas 0.56 eV (77%) too low, the 5 splittings on the surface 0.29 eV (31%) too low and the 3 recombinations 0.28 eV (22%) too high. In rev-vdW-DF2, 29 differences between them of over 0.2 eV (0.87 on average) were 58% off, and 86% had the right sign. So rev-vdW-DF2 missed our pass mark (0.2 eV and 25%, with differences under 50% off and 85% right in sign). RPBE met it. Trends between faces are barely tested. No measured case had a halogen, a precursor or a large ligand, or was on Mo or a silicide.", "In all 26 whole reactions that were checked against tabulated enthalpies (of metal halides, carbonyls and RuO₄), all four methods put the way from the gaseous precursor to the film too far uphill, by a mean 1.6 to 1.9 eV a molecule (47% to 57% of the mean size). Their spread doesn't show this error, and how it's shared among the steps is unknown.", "A random 162 steps were searched again on PET-MAD alone, about three times as hard and from another seed. In rev-vdW-DF2 its top was over 0.1 eV lower (about 14% of a typical barrier) in 24, and that much higher in 11. Only 10 of the lower ones were converged saddles that lead to the products, and those were at most 0.5 eV lower.", "As a test of the program alone, VASP made r²SCAN+rVV10 single points on the same structures for 1099 steps of smaller fragments without spin. Its barriers differed from our DFT code's by a mean 0.004 eV (0.6% of their mean size), and by at most 0.03."], "outcome": "The top is a saddle that was converged on DFT's forces, with a negative curvature along its mode. DFT relaxations from its two sides gave the structures before and after it. Those could stop at 0.05 eV/Å, so either may be a shelf and no true minimum.", "top_above_the_reactants_eV": {"rev-vdW-DF2": 1.08, "r²SCAN+rVV10": 1.21, "optB88-vdW": 1.11, "RPBE": 1.12, "range": "0.13 eV, 12% of their mean size (0.13 eV without RPBE)"}, "reaction_energy_eV": {"rev-vdW-DF2": -0.4, "r²SCAN+rVV10": -0.25, "optB88-vdW": -0.37, "RPBE": -0.32, "range": "0.15 eV, 45% of their mean size (0.15 eV without RPBE)", "signs": "agree"}, "rates": {"about": "By transition-state theory, at kT/h over the highest in free energy of the top and the two sides, with no tunnelling, diffusion or count of equivalent paths. Where two fragments meet, a constant is per site, and is to be multiplied by both coverages. The adsorbate's atoms vibrate harmonically on a rigid slab, with imaginary modes and those under 50 cm⁻¹ raised to that, which understates the entropy of what is loosely bound.", "°C": [200, 300, 400], "forward": {"rev-vdW-DF2_zero_point_change_to_the_top_eV": -0.04, "rev-vdW-DF2_prefactor_over_the_top_at_300_°C_per_s": "1.0e+13", "log10_rate_constant_per_s": {"rev-vdW-DF2": [1.9, 3.9, 5.3], "r²SCAN+rVV10": [0.6, 2.8, 4.4], "optB88-vdW": [1.6, 3.7, 5.1], "RPBE": [1.5, 3.5, 5.0], "range": [1.3, 1.1, 0.9], "range_without_RPBE": [1.3, 1.1, 0.9]}}, "backward": {"rev-vdW-DF2_zero_point_change_to_the_top_eV": 0.0, "rev-vdW-DF2_prefactor_over_the_top_at_300_°C_per_s": "6.2e+12", "log10_rate_constant_per_s": {"rev-vdW-DF2": [-3.0, -0.2, 1.8], "r²SCAN+rVV10": [-2.7, 0.0, 2.0], "optB88-vdW": [-2.9, -0.2, 1.8], "RPBE": [-2.5, 0.2, 2.1], "range": [0.5, 0.4, 0.3], "range_without_RPBE": [0.3, 0.2, 0.2]}}}, "in_rev-vdW-DF2": {"apart": {"Mo((CH3)3CN)2(NH)*": "Mo to 4 Mo and 1 N; N to 1 Mo (×2); N to 2 Mo", "Mo((CH3)3CN)2*": "Mo to 4 Mo; N to 1 Mo (×2)", "NH*": "N to 4 Mo"}, "along_the_path": {"before": {"eV_against_the_top_on_the_structures_mesh": -1.1, "parting_Mo1–N30_Å": 2.05, "bonded": "Mo to 4 Mo and 1 N; N to 1 Mo (×2); N to 2 Mo"}, "top": {"eV_against_the_top_on_the_structures_mesh": 0.0, "parting_Mo1–N30_Å": 2.94, "bonded": "Mo to 4 Mo and 1 N; N to 1 Mo (×2); N to 3 Mo"}, "after": {"eV_against_the_top_on_the_structures_mesh": -0.38, "parting_Mo1–N30_Å": 3.7, "bonded": "Mo to 4 Mo and 1 N; N to 1 Mo (×2); N to 4 Mo"}}, "at_the_top": {"bonds_to_the_slab_Å": {"Mo1–N(s)": [1.96], "Mo1–Mo(s)": [2.61, 2.61, 3.13, 3.19], "N15–Mo(s)": [2.0], "N29–Mo(s)": [2.0], "N30–Mo(s)": [2.07, 2.15, 2.61]}, "own_bonds_Å": {"C2–C6": 1.54, "C6–C7": 1.54, "C6–C11": 1.54, "Mo1–N15": 1.92, "C6–N15": 1.46, "C16–C20": 1.53, "C20–C21": 1.54, "C20–C25": 1.54, "Mo1–N29": 1.95, "C20–N29": 1.46}, "bader_charge_e": -1.3, "bader_charges_e": {"Mo1": 1.28, "C2": 0.01, "C6": 0.38, "C7": 0.01, "C11": -0.01, "N15": -1.13, "C16": -0.01, "C20": 0.38, "C21": 0.01, "C25": 0.02, "N29": -1.16, "N30": -1.28}, "work_function_eV": {"clean": 4.16, "with_it": 3.29}, "d_band_centre_of_the_bonded_atoms_when_clean_eV": -0.32, "largest_move_of_a_slab_atom_Å": 0.32, "wavenumbers_cm-1": "278i 45 55 71 73 77 97 127 141 163 192 207 213 224 231 261 267 271 273 286 320 333 346 354 362 380 390 487 489 503 509 512 546 621 653 679 774 775 878 878 895 897 924 925 981 985 998 1005 1008 1011 1157 1164 1190 1191 1192 1195 1299 1302 1331 1335 1354 1358 1399 1400 1424 1425 1426 1429 1436 1441 1444 1446 1464 1472 2750 2778 2917 2920 2922 2929 2935 2951 2980 2984 2984 2986 2994 2997 3000 3000 3004 3005 3373", "structure_Å": "Mo1 0.00 0.00 1.60; C2 -0.37 -3.66 3.27; H3 -0.14 -4.28 4.15; H4 -1.29 -3.09 3.47; H5 -0.55 -4.33 2.41; C6 0.79 -2.69 2.97; C7 1.03 -1.78 4.19; H8 0.12 -1.20 4.42; H9 1.86 -1.08 3.98; H10 1.29 -2.36 5.08; C11 2.08 -3.48 2.67; H12 1.88 -4.28 1.92; H13 2.88 -2.80 2.33; H14 2.44 -4.02 3.56; N15 0.44 -1.85 1.83; C16 -3.52 2.27 2.60; H17 -2.93 3.08 2.14; H18 -4.07 2.69 3.45; H19 -4.31 1.91 1.90; C20 -2.61 1.11 3.03; C21 -1.65 1.62 4.11; H22 -2.20 1.96 5.00; H23 -1.05 2.45 3.72; H24 -0.97 0.81 4.43; C25 -3.47 -0.06 3.56; H26 -4.15 -0.42 2.77; H27 -2.83 -0.89 3.87; H28 -4.07 0.27 4.42; N29 -1.83 0.62 1.89; N30 1.88 2.18 1.03; H31 2.05 2.40 2.01; Mo(s) 0.40 2.46 -0.40; Mo(s) 0.30 -1.91 -0.17; N(s) 0.35 0.34 -0.30; Mo(s) -1.97 0.33 -0.08; Mo(s) 2.51 0.53 -0.19; Mo(s) 2.36 4.41 -0.24"}}, "notes": ["Whatever has over nine atoms other than H is in a wider cell than the rest. Each energy is taken against its own cell's clean slab."], "doubts": ["Some of these results are doubtful; see the notes after them."], "notes_on_the_results": {"doubts": ["Mo((CH3)3CN)2* had the program's warning on its electronic state: density in vacuum."]}, "run_times": ["a search for a fragment's poses with the learned potential PET-MAD (193 atoms): 1,747 s on 16 vCPUs (Intel Xeon).", "a search for a step's saddles with the learned potential PET-MAD (193 atoms): 2,937 s on 16 vCPUs (AMD EPYC).", "rev-vdW-DF2 search for a saddle and its ends in our DFT code, with the learned potential PET-MAD choosing the steps, 2 runs (193 atoms): 3,214 to 7,627 s each on 16 vCPUs (AMD EPYC, Intel Xeon).", "rev-vdW-DF2 relaxation of a slab in our DFT code (162 atoms): 446 s on 16 vCPUs (Intel Xeon).", "rev-vdW-DF2 single point on a slab in our DFT code, with a search for lower electronic states, 3 runs (162 to 193 atoms): 199 to 1,462 s each on 16 vCPUs (AMD EPYC, Intel Xeon).", "r²SCAN+rVV10 single point on a slab in our DFT code, with a search for lower electronic states, 2 runs (162 to 193 atoms): 506 to 519 s each on 16 vCPUs (AMD EPYC, Intel Xeon).", "optB88-vdW single point on a slab in our DFT code, with a search for lower electronic states, 2 runs (162 to 193 atoms): 121 to 144 s each on 16 vCPUs (AMD EPYC).", "RPBE single point on a slab in our DFT code, with a search for lower electronic states, 2 runs (162 to 193 atoms): 101 to 116 s each on 16 vCPUs (AMD EPYC, Intel Xeon).", "searches for saddles and their ends with a learned potential, and not DFT (193 atoms): 32 s on one shared H100.", "rev-vdW-DF2 force constants of an adsorbate by finite differences in our DFT code, 6 runs (193 atoms): 2,061 to 7,187 s each on 16 vCPUs (AMD EPYC, Intel Xeon)."]}